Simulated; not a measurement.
{"series": "Crystals in C2/c with 2+4+4 Ca and 4 X in the primitive cell: Hall coefficients", "what_changes": "the element X, and at times its site or the structure's type", "about": "These values are gathered from the members' own records, and the series may have further members that aren't given here. A pair of members is compared in the methods that have both. The methods disagree on it if two put it in opposite orders, each by more than any stated margin, and it's otherwise too close to tell if one is within that margin. Signs are counted likewise. A percentage is null where the mean size is within the margin. Agreement between methods doesn't show that they're right.", "quantities": [{"quantity": "the mean weak-field Hall coefficient at 295 K, for equal mean free paths, in 1e-10 m³/C", "methods_and_checks": ["Plane-wave PAW DFT, on perfect crystals at zero pressure, some of which may really be disordered, or stable only at another pressure or temperature. The main method is r²SCAN. Every method takes the main one's 0 K lattice. The transport is semiclassical, and the scattering isn't calculated: all states are assumed to have equal paths. The mean is a third of the Hall tensor's trace, and is negative for electrons. Our Hall coefficients missed their lab check, which was fixed beforehand for equal paths. In 15 nonmagnetic compounds at room temperature, two of them silicides and none an aluminide, the main method's differed from the measured ones by a median 59%, with one sign wrong, and 5 of 14 elements' signs were wrong too. For equal times the compounds' differed by 57%, with no sign wrong. With the phonons' own scattering they differed by 39%, with no sign wrong, in the 14 that gave a value. Most of the measurements are of films or were read off figures, and three doubtful ones were left out. Other studies of three of our worst misses, which we looked for only afterwards, differ from those used by up to tenfold and lie nearer to ours, so these figures may overstate our errors up to twofold."], "members": [{"member": "Ca5Pd2 (C2/c)", "note": "In HSE06 the program warned of a possible lower state, with a gap or unpaired spins, though true metals can get that warning too. None was searched for. In r²SCAN its bands' parts of the mean Hall coefficient for equal paths nearly cancel, so unequal scattering could change even its sign.", "r²SCAN": -3.35, "PBEsol": -2.68, "LAK": -4.04, "HSE06": -3.76, "r²SCAN with spin–orbit coupling": -3.47}, {"member": "Ca5Pt2 (C2/c)", "note": "In HSE06 the program warned of a possible lower state, with a gap or unpaired spins, though true metals can get that warning too. None was searched for.", "r²SCAN": -4.03, "PBEsol": -4.72, "LAK": -3.44, "HSE06": -4.7, "r²SCAN with spin–orbit coupling": -3.12}, {"member": "Ca5Au2 (C2/c)", "note": "In HSE06 the program warned of a possible lower state, with a gap or unpaired spins, though true metals can get that warning too. None was searched for. In r²SCAN its bands' parts of the mean Hall coefficient for equal paths nearly cancel, so unequal scattering could change even its sign.", "r²SCAN": -0.077, "PBEsol": 1.61, "LAK": -0.514, "HSE06": -1.46, "r²SCAN with spin–orbit coupling": -0.114}], "agreement": {"margin": 0.05, "all methods": {"on_each_member's_sign": {"agree": 2, "disagree": 1}, "on_each_pair's_order": {"agree": 2, "disagree": 1}}, "PBEsol against r²SCAN": {"on_each_member's_sign": {"agree": 2, "disagree": 1}, "on_each_pair's_order": {"agree": 3, "disagree": 0}, "mean_difference": 0.556, "mean_absolute_difference_as_percent_of_the_mean_size": 40.9, "mean_absolute_difference_in_changes_between_members_as_percent_of_their_mean_size": 60.1}, "LAK against r²SCAN": {"on_each_member's_sign": {"agree": 3, "disagree": 0}, "on_each_pair's_order": {"agree": 2, "disagree": 1}, "mean_difference": -0.179, "mean_absolute_difference_as_percent_of_the_mean_size": 23.0, "mean_absolute_difference_in_changes_between_members_as_percent_of_their_mean_size": 32.4}, "HSE06 against r²SCAN": {"on_each_member's_sign": {"agree": 3, "disagree": 0}, "on_each_pair's_order": {"agree": 3, "disagree": 0}, "mean_difference": -0.821, "mean_absolute_difference_as_percent_of_the_mean_size": 33.0, "mean_absolute_difference_in_changes_between_members_as_percent_of_their_mean_size": 24.6}, "r²SCAN with spin–orbit coupling against r²SCAN": {"on_each_member's_sign": {"agree": 3, "disagree": 0}, "on_each_pair's_order": {"agree": 2, "disagree": 1}, "mean_difference": 0.251, "mean_absolute_difference_as_percent_of_the_mean_size": 14.3, "mean_absolute_difference_in_changes_between_members_as_percent_of_their_mean_size": 26.1}}}, {"quantity": "the mean weak-field Hall coefficient at 295 K, for equal relaxation times, in 1e-10 m³/C", "methods_and_checks": ["Plane-wave PAW DFT, on perfect crystals at zero pressure, some of which may really be disordered, or stable only at another pressure or temperature. The main method is r²SCAN. Every method takes the main one's 0 K lattice. The transport is semiclassical, and the scattering isn't calculated: all states are assumed to have equal times. The mean is a third of the Hall tensor's trace, and is negative for electrons. Our Hall coefficients missed their lab check, which was fixed beforehand for equal paths. In 15 nonmagnetic compounds at room temperature, two of them silicides and none an aluminide, the main method's differed from the measured ones by a median 59%, with one sign wrong, and 5 of 14 elements' signs were wrong too. For equal times the compounds' differed by 57%, with no sign wrong. With the phonons' own scattering they differed by 39%, with no sign wrong, in the 14 that gave a value. Most of the measurements are of films or were read off figures, and three doubtful ones were left out. Other studies of three of our worst misses, which we looked for only afterwards, differ from those used by up to tenfold and lie nearer to ours, so these figures may overstate our errors up to twofold."], "members": [{"member": "Ca5Pd2 (C2/c)", "note": "In HSE06 the program warned of a possible lower state, with a gap or unpaired spins, though true metals can get that warning too. None was searched for. In r²SCAN its bands' parts of the mean Hall coefficient for equal paths nearly cancel, so unequal scattering could change even its sign.", "r²SCAN": -3.67, "PBEsol": -2.9, "LAK": -4.53, "HSE06": -3.59, "r²SCAN with spin–orbit coupling": -3.79}, {"member": "Ca5Pt2 (C2/c)", "note": "In HSE06 the program warned of a possible lower state, with a gap or unpaired spins, though true metals can get that warning too. None was searched for.", "r²SCAN": -2.81, "PBEsol": -3.05, "LAK": -3.22, "HSE06": -2.69, "r²SCAN with spin–orbit coupling": -1.4}, {"member": "Ca5Au2 (C2/c)", "note": "In HSE06 the program warned of a possible lower state, with a gap or unpaired spins, though true metals can get that warning too. None was searched for. In r²SCAN its bands' parts of the mean Hall coefficient for equal paths nearly cancel, so unequal scattering could change even its sign.", "r²SCAN": -0.469, "PBEsol": 0.041, "LAK": -0.875, "HSE06": -1.37, "r²SCAN with spin–orbit coupling": -0.554}], "agreement": {"margin": 0.05, "all methods": {"on_each_member's_sign": {"agree": 2, "disagree": 0, "too_close_to_tell": 1}, "on_each_pair's_order": {"agree": 2, "disagree": 1}}, "PBEsol against r²SCAN": {"on_each_member's_sign": {"agree": 2, "disagree": 0, "too_close_to_tell": 1}, "on_each_pair's_order": {"agree": 2, "disagree": 1}, "mean_difference": 0.347, "mean_absolute_difference_as_percent_of_the_mean_size": 21.9, "mean_absolute_difference_in_changes_between_members_as_percent_of_their_mean_size": 31.6}, "LAK against r²SCAN": {"on_each_member's_sign": {"agree": 3, "disagree": 0}, "on_each_pair's_order": {"agree": 3, "disagree": 0}, "mean_difference": -0.559, "mean_absolute_difference_as_percent_of_the_mean_size": 24.1, "mean_absolute_difference_in_changes_between_members_as_percent_of_their_mean_size": 14.2}, "HSE06 against r²SCAN": {"on_each_member's_sign": {"agree": 3, "disagree": 0}, "on_each_pair's_order": {"agree": 3, "disagree": 0}, "mean_difference": -0.234, "mean_absolute_difference_as_percent_of_the_mean_size": 15.8, "mean_absolute_difference_in_changes_between_members_as_percent_of_their_mean_size": 31.9}, "r²SCAN with spin–orbit coupling against r²SCAN": {"on_each_member's_sign": {"agree": 3, "disagree": 0}, "on_each_pair's_order": {"agree": 3, "disagree": 0}, "mean_difference": 0.402, "mean_absolute_difference_as_percent_of_the_mean_size": 23.2, "mean_absolute_difference_in_changes_between_members_as_percent_of_their_mean_size": 47.8}}}, {"quantity": "the transverse magnetoresistance at 295 K, in 10 T and for a path of 10 nm, in %", "methods_and_checks": ["Plane-wave PAW DFT, on perfect crystals at zero pressure, some of which may really be disordered, or stable only at another pressure or temperature. The main method is r²SCAN. Every method takes the main one's 0 K lattice. The transport is semiclassical, and the scattering isn't calculated: all states are assumed to have equal paths. It's a mean over three axes at right angles, and has no lab check."], "members": [{"member": "Ca5Pd2 (C2/c)", "note": "In HSE06 the program warned of a possible lower state, with a gap or unpaired spins, though true metals can get that warning too. None was searched for.", "r²SCAN": 4.9, "PBEsol": 4.6, "LAK": 5.0, "HSE06": 5.4, "r²SCAN with spin–orbit coupling": 4.6}, {"member": "Ca5Pt2 (C2/c)", "note": "In HSE06 the program warned of a possible lower state, with a gap or unpaired spins, though true metals can get that warning too. None was searched for.", "r²SCAN": 3.7, "PBEsol": 3.5, "LAK": 3.9, "HSE06": 4.0, "r²SCAN with spin–orbit coupling": 3.2}, {"member": "Ca5Au2 (C2/c)", "note": "In HSE06 the program warned of a possible lower state, with a gap or unpaired spins, though true metals can get that warning too. None was searched for.", "r²SCAN": 4.7, "PBEsol": 4.4, "LAK": 5.0, "HSE06": 5.4, "r²SCAN with spin–orbit coupling": 3.8}], "agreement": {"margin": 0.01, "all methods": {"on_each_member's_sign": {"agree": 3, "disagree": 0}, "on_each_pair's_order": {"agree": 2, "disagree": 0, "too_close_to_tell": 1}}, "PBEsol against r²SCAN": {"on_each_member's_sign": {"agree": 3, "disagree": 0}, "on_each_pair's_order": {"agree": 3, "disagree": 0}, "mean_difference": -0.267, "mean_absolute_difference_as_percent_of_the_mean_size": 6.0, "mean_absolute_difference_in_changes_between_members_as_percent_of_their_mean_size": 8.3}, "LAK against r²SCAN": {"on_each_member's_sign": {"agree": 3, "disagree": 0}, "on_each_pair's_order": {"agree": 2, "disagree": 0, "too_close_to_tell": 1}, "mean_difference": 0.2, "mean_absolute_difference_as_percent_of_the_mean_size": 4.5, "mean_absolute_difference_in_changes_between_members_as_percent_of_their_mean_size": 16.7}, "HSE06 against r²SCAN": {"on_each_member's_sign": {"agree": 3, "disagree": 0}, "on_each_pair's_order": {"agree": 2, "disagree": 0, "too_close_to_tell": 1}, "mean_difference": 0.5, "mean_absolute_difference_as_percent_of_the_mean_size": 11.3, "mean_absolute_difference_in_changes_between_members_as_percent_of_their_mean_size": 33.3}, "r²SCAN with spin–orbit coupling against r²SCAN": {"on_each_member's_sign": {"agree": 3, "disagree": 0}, "on_each_pair's_order": {"agree": 3, "disagree": 0}, "mean_difference": -0.567, "mean_absolute_difference_as_percent_of_the_mean_size": 12.8, "mean_absolute_difference_in_changes_between_members_as_percent_of_their_mean_size": 50.0}}}]}